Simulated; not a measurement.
{"step": "SiBrCl2* → SiCl2* + Br*", "face": "tetragonal MoSi₂(112)", "about": "Part of a network of reactions for the thermal atomic layer deposition of MoSi2 on itself. The slab was cut from the crystal at rev-vdW-DF2's lattice (a = 3.215, c = 7.867 Å), and is 8.3 Å thick, with its lowest 57% of atoms held and Si outermost. In rev-vdW-DF2 it had the lowest surface energy of 19 endings of 9 low-index faces that aren't polar, each in its smallest cell, at chemical potentials midway between those of the film's equilibria with its two neighbouring solids. In rev-vdW-DF2's tests of this slab with Cl, CO and an adatom, a finer k-mesh than the energies' moved an energy of adsorption by up to 0.02 eV (1.8%), a wider cell (where the site was the same) by 0.03 eV (2.3%), and more held layers by 0.09 eV (7.4%), where the percentages are of those energies' mean size. Its outer atoms shift off their symmetric places, in patterns that lie within 0.02 eV a cell of one another. The film is taken to be this form of the crystal, though it may grow in another, or be amorphous.", "method": "Plane-wave PAW DFT in our DFT code. rev-vdW-DF2 made the structures and vibrations, from starts that learned potentials proposed, and r²SCAN+rVV10, optB88-vdW and RPBE are single points on those structures. optB88-vdW is close kin to rev-vdW-DF2, so their agreement shows little, and RPBE has no dispersion, so it binds large fragments too weakly. A star marks what is adsorbed. Each fragment is alone in its cell on a clean face, where a film that grows is crowded and rough. Energies are electronic, with no zero-point energy unless they say so. The slab is Mo24Si60, with its lowest 48 atoms held, in a cell of 1.24 nm² by 25 Å, with a dipole correction. Its k-mesh is 2×2 shifted for structures and 3×3 for energies, which are extrapolated from a Gaussian smearing of 0.2 eV. Each energy had a search for lower electronic states. rev-vdW-DF2's also tested for a magnet, and the other methods have spin only where it found one. Wavenumbers are with the slab held still, so by the reduced mass the stretch of a bond to one of its atoms is too low, by up to about half where that atom is much the lighter. Reactants and products are each at their lowest found, and apart, from runs that aren't among those timed here. Atoms count as bonded within 1.22 times the sum of their covalent radii plus 0.1 Å, and hollows of different stacking aren't told apart.", "search": "The learned potential PET-MAD began 18 scans and 40 guesses with the bonds half made, and refined the lowest, which it also tried at 24 other places. Another learned potential climbed from 32 copies of the lowest tops. DFT tried 1 of the lowest paths, and a lower one may exist. Moves between sites and conformers are taken to be faster than the step. One calculator jumped between all these structures, which is the likely cause of any warning on its trajectory's energy.", "known_errors": ["Against 15 barriers of small molecules on Ru, Rh, Ir and NiAl, derived from measurements (three are those of functionals that match molecular beams, one of them RPBE), the mean absolute error was 0.41 eV (46% of the mean size) in rev-vdW-DF2, 0.50 (55%) in r²SCAN+rVV10, 0.35 (39%) in optB88-vdW and 0.16 (18%) in RPBE. On average rev-vdW-DF2 put the 7 from the gas 0.56 eV (77%) too low, the 5 splittings on the surface 0.29 eV (31%) too low and the 3 recombinations 0.28 eV (22%) too high. In rev-vdW-DF2, 29 differences between them of over 0.2 eV (0.87 on average) were 58% off, and 86% had the right sign. So rev-vdW-DF2 missed our pass mark (0.2 eV and 25%, with differences under 50% off and 85% right in sign). RPBE met it. Trends between faces are barely tested. No measured case had a halogen, a precursor or a large ligand, or was on Mo or a silicide.", "A random 162 steps were searched again on PET-MAD alone, about three times as hard and from another seed. In rev-vdW-DF2 its top was over 0.1 eV lower (about 14% of a typical barrier) in 24, and that much higher in 11. Only 10 of the lower ones were converged saddles that lead to the products, and those were at most 0.5 eV lower.", "As a test of the program alone, VASP made r²SCAN+rVV10 single points on the same structures for 1099 steps of smaller fragments without spin. Its barriers differed from our DFT code's by a mean 0.004 eV (0.6% of their mean size), and by at most 0.03."], "outcome": "The top is a saddle that was converged on DFT's forces, with a negative curvature along its mode. DFT relaxations from its two sides gave the structures before and after it. Those could stop at 0.05 eV/Å, so either may be a shelf and no true minimum.", "top_above_the_reactants_eV": {"rev-vdW-DF2": 0.16, "r²SCAN+rVV10": 0.24, "optB88-vdW": 0.28, "RPBE": 0.54, "range": "0.38 eV, 125% of their mean size (0.12 eV without RPBE)"}, "reaction_energy_eV": {"rev-vdW-DF2": -0.37, "r²SCAN+rVV10": -0.4, "optB88-vdW": -0.3, "RPBE": -0.19, "range": "0.21 eV, 67% of their mean size (0.10 eV without RPBE)", "signs": "agree"}, "rates": {"about": "By transition-state theory, at kT/h over the highest in free energy of the top and the two sides, with no tunnelling, diffusion or count of equivalent paths. Where two fragments meet, a constant is per site, and is to be multiplied by both coverages. The adsorbate's atoms vibrate harmonically on a rigid slab, with imaginary modes and those under 50 cm⁻¹ raised to that, which understates the entropy of what is loosely bound.", "°C": [200, 300, 400], "forward": {"rev-vdW-DF2_zero_point_change_to_the_top_eV": -0.02, "rev-vdW-DF2_prefactor_over_the_top_at_300_°C_per_s": "2.0e+12", "log10_rate_constant_per_s": {"rev-vdW-DF2": [10.8, 11.1, 11.3], "r²SCAN+rVV10": [10.0, 10.4, 10.7], "optB88-vdW": [9.5, 10.0, 10.4], "RPBE": [6.8, 7.8, 8.5], "range": [4.0, 3.3, 2.8], "range_without_RPBE": [1.3, 1.1, 0.9]}}, "backward": {"rev-vdW-DF2_zero_point_change_to_the_top_eV": -0.01, "rev-vdW-DF2_prefactor_over_the_top_at_300_°C_per_s": "1.6e+12", "log10_rate_constant_per_s": {"rev-vdW-DF2": [6.7, 7.6, 8.3], "r²SCAN+rVV10": [5.5, 6.7, 7.5], "optB88-vdW": [6.1, 7.2, 7.9], "RPBE": [4.6, 5.9, 6.9], "range": [2.1, 1.7, 1.4], "range_without_RPBE": [1.2, 0.9, 0.8]}}}, "in_rev-vdW-DF2": {"apart": {"SiBrCl2*": "Si to 1 Si", "Br*": "Br to 1 Si", "SiCl2*": "Si to 1 Mo and 1 Si"}, "along_the_path": {"before": {"eV_against_the_top_on_the_structures_mesh": -0.02, "parting_Si2–Br4_Å": 2.49, "bonded": "Si to 1 Mo and 2 Si; Br to 1 Si"}, "top": {"eV_against_the_top_on_the_structures_mesh": 0.0, "parting_Si2–Br4_Å": 2.81, "bonded": "Si to 1 Mo and 2 Si; Br to 1 Si"}, "after": {"eV_against_the_top_on_the_structures_mesh": -0.1, "parting_Si2–Br4_Å": 3.55, "bonded": "Cl to 1 Si; Si to 1 Mo and 2 Si; Br to 1 Si"}}, "at_the_top": {"bonds_to_the_slab_Å": {"Si2–Mo(s)": [2.44], "Si2–Si(s)": [2.67, 2.87], "Br4–Si(s)": [2.38]}, "own_bonds_Å": {"Cl1–Si2": 2.13, "Si2–Cl3": 2.09, "Si2–Br4": 2.81}, "bader_charge_e": -0.62, "bader_charges_e": {"Cl1": -0.7, "Si2": 1.38, "Cl3": -0.73, "Br4": -0.57}, "work_function_eV": {"clean": 4.58, "with_it": 4.72}, "d_band_centre_of_the_bonded_atoms_when_clean_eV": -0.28, "largest_move_of_a_slab_atom_Å": 0.41, "wavenumbers_cm-1": "11i 38 53 59 113 131 139 150 183 235 449 500", "structure_Å": "Cl1 0.00 0.00 2.61; Si2 -1.59 -0.54 1.30; Cl3 -3.21 0.19 2.40; Br4 -2.17 -3.06 2.41; Mo(s) -1.21 -1.06 -1.05; Si(s) -2.01 1.40 -0.49; Si(s) -2.50 -2.96 0.05"}}, "run_times": ["a search for a fragment's poses with the learned potential PET-MAD (88 atoms): 619 s on 16 vCPUs (AMD EPYC).", "a search for a step's saddles with the learned potential PET-MAD (88 atoms): 955 s on 16 vCPUs (AMD EPYC).", "rev-vdW-DF2 search for a saddle and its ends in our DFT code, with the learned potential PET-MAD choosing the steps, 2 runs (88 atoms): 262 to 382 s each on 16 vCPUs (AMD EPYC).", "rev-vdW-DF2 relaxation of a slab in our DFT code (84 atoms): 23 s on 16 vCPUs (AMD EPYC).", "rev-vdW-DF2 single point on a slab in our DFT code, with a search for lower electronic states, 3 runs (84 to 88 atoms): 16 to 263 s each on 16 vCPUs (AMD EPYC).", "r²SCAN+rVV10 single point on a slab in our DFT code, with a search for lower electronic states, 2 runs (84 to 88 atoms): 92 to 133 s each on 16 vCPUs (AMD EPYC).", "optB88-vdW single point on a slab in our DFT code, with a search for lower electronic states, 2 runs (84 to 88 atoms): 29 to 56 s each on 16 vCPUs (AMD EPYC).", "RPBE single point on a slab in our DFT code, with a search for lower electronic states, 2 runs (84 to 88 atoms): 41 to 43 s each on 16 vCPUs (AMD EPYC).", "searches for saddles and their ends with a learned potential, and not DFT (88 atoms): 16 s on one shared H100.", "rev-vdW-DF2 force constants of an adsorbate by finite differences in our DFT code (88 atoms): 382 s on 16 vCPUs (AMD EPYC)."]}